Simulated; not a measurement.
{"formula": "Y4RuSn", "space_group": "C2/c", "property": "magnetic ground state among collinear orders", "method": {"name": "r²SCAN", "program": "dft", "known_error": "On metals with no moment on V to Ni or in an f shell in our tests, it told rightly whether a magnet has a net moment or is an antiferromagnet in 4 of 7, gave moments to 7 of 18 that have no magnetic order, and made weak magnets' moments several times too large. Its competing phases and elements may have used any of our builds. Put on one zero, their energies agreed within 0.13 meV per atom in nine of ten, but about one magnetic run in fifty ended in another state."}, "notes": ["The moments are spins alone, and a site's is that within a sphere whose radius is about 0.4 of its atom's shortest bond.", "A label such as Y1 counts that element's sites, in the structure's order.", "The values with spin–orbit coupling rest on a further run, with no atom moved and the spins started along c. All the others leave it out.", "The polarisation is averaged over about 0.1 eV.", "This is the lowest state found from eight collinear starts."], "caution": "Some of these results are doubtful; see the notes after them.", "structure": {"cell": {"a": 9.002, "b": 13.468, "c": 6.214, "beta": 116.83}, "sites": [["Y", "8f", 0.112, 0.1705, 0.0724], ["Y", "8f", 0.2196, 0.4323, 0.3285], ["Ru", "4e", 0, 1.0001, 0.25], ["Sn", "4e", 0, 0.6296, 0.25]], "relaxed_in": "r²SCAN", "starting_structure": "a calculated one from the Alexandria database"}, "values": {"magnetic_order": "ferromagnetic", "kind_of_order_is_decided_in_this_method": false, "net_moment_μB_per_formula_unit": 0.59, "magnetisation_T": 0.041, "site_moments_μB": {"Y1": 0.05, "Y2": 0.04}, "spin_polarisation_at_fermi_level_percent": 8, "with_spin_orbit": {"net_spin_moment_μB_per_formula_unit": 0.57}, "without_it_on_the_same_k_points": {"net_spin_moment_μB_per_formula_unit": 0.58}}, "ground_state": {"method": "r²SCAN", "program": "dft", "energy_above_hull_meV_per_atom": 58}, "notes_on_the_results": {"notes": ["Its moments are too faint for the states to be ranked, so the kind of order isn't decided.", "DFT often gives a metal weak moments that the real one lacks, so this one's may not be real."]}}